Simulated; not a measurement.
{"formula": "Hf3N4", "space_group": "C2/m", "property": "point defect", "of": {"defect": "Al on Hf's site", "site": ["Hf", "4i", 0.2272, 0, 0.7262]}, "method": {"name": "HSE06 supercell at one k-point, with the atoms held where r²SCAN left them after a search in PBEsol, and corrected for its size", "program": "VASP 6.6.1, with our DFT code for the band gap and the permittivities, and pydefect 0.10.1 for the correction"}, "notes": ["VASP then ran HSE06 on four of the defect's structures and on the perfect cell, with the atoms held. Those are the states that were stable in r²SCAN or might become so, and the hybrid hasn't tested any other charge. The valence-band top is the perfect cell's highest level, moved by r²SCAN's step from its k-point to the true top, and the gap of 1.9 eV is HSE06's by our DFT code. These values leave out spin–orbit coupling, which hardly changes the ground state's gap.", "This Al has no valence electron left to give once the defect's charge is −1, so at +3 the further holes are on the host's atoms. Only the nearest neighbours are listed, so longer bonds may be left out.", "The remaining notes are on the crystal's structure and ground state.", "The gap in r²SCAN is typically 20 to 30% too narrow, by our tests."], "caution": "Some of these results are doubtful; see the notes after them.", "structure": {"cell": {"a": 10.579, "b": 3.201, "c": 5.631, "beta": 105.48}, "sites": [["Hf", "2a", 0, 0, 0], ["Hf", "4i", 0.2272, 0, 0.7262], ["N", "4i", 0.1547, 0, 0.3401], ["N", "4i", 0.3799, 0, 0.1098]], "relaxed_in": "r²SCAN", "starting_structure": "a calculated one from the Open Quantum Materials Database"}, "values": {"host_band_gap_eV": 1.89, "stable_charges": [3, -1], "transition_levels": [{"charges": "+3/-1", "above_valence_band_eV": 0.7, "below_conduction_band_eV": 1.19}]}, "ground_state": {"method": "r²SCAN", "program": "our DFT code", "energy_above_hull_meV_per_atom": 0, "magnetic_order": "none"}, "notes_on_the_results": {"notes": ["Charges from +3 to −1 were calculated, in a supercell of 63 atoms whose images lie 9.6 Å apart. There, at one mean-value k-point, away from Γ, VASP relaxed 17 defect structures with PBEsol, and then, with r²SCAN, the best at each charge that the defect held. A relaxation stops, often at its first step in the second functional, once it is predicted to gain under 4 meV more in the first or 8 meV in the second, and that gain is counted. One that runs out of steps may have up to 50 meV left. The size correction (after Kumagai and Oba) uses a static permittivity of 31 to 64 by axis. Of two sites it is on the one that is lowest at a charge of −1, by 0.00 eV in PBEsol. Its other charges were started only there, and on another site its levels may differ.", "As the Fermi level rises through the gap, the defect's charge goes from +3 to −1. (+3/−1) lies 0.70 eV above the valence-band top and 1.19 eV below the conduction-band bottom. It takes more than one electron at once (negative U), and there the charge +2 lies 0.40 eV higher, +1 lies 0.66 eV higher and 0 lies 0.69 eV higher by a hydrogen-like estimate.", "Counting from the valence-band top, the study from r²SCAN's energies, in the same gap, has (+3/−1) at 0.58 eV.", "At a charge of −1, it has 6 N at 1.96 to 2.46 Å, where Hf had 6 N at 2.10 to 2.33 Å. At a charge of +3, it has 6 N at 1.83 to 2.29 Å, where Hf had 6 N at 2.10 to 2.33 Å, and lies 0.6 Å off the site, and one N atom has moved 1.5 Å towards the defect's site, and two N have formed a bond of 1.54 Å.", "At a charge of +2, HSE06 leaves a force of 0.8 eV/Å, net of any in the perfect cell, on an atom of a localised state that misses being stable by 0.40 eV, so that state might gain up to some tenths of an eV by relaxing."], "on_the_method": {"known_error": "Only two deep acceptors' levels were checked, which were 0.06 and 0.13 eV deeper than measured."}}, "run_times": {"this_property": ["Our DFT code, r²SCAN single point (7 atoms, 108 k-points): 7 s on 4 vCPUs (Intel Xeon).", "Our DFT code, HSE06 single point with band energies (7 atoms, 196 k-points, bands at 4 k-points): 2.3 min on 16 vCPUs (Intel Xeon).", "Our DFT code, r²SCAN single point with band energies (7 atoms, 225 k-points, bands at 4 k-points): 10 s on 4 vCPUs (Intel Xeon).", "Our DFT code, r²SCAN DFPT Γ-point phonons, permittivity and Born charges with their ground state (7 atoms, 240 k-points, further k-points of its own for the field's response): 59 s on 16 vCPUs (AMD EPYC).", "pydefect, finite-size charge corrections, 24 runs: 2 to 4 s each on 4 vCPUs, summing to 74 s.", "Its runs, timed or not, include those on the perfect crystal, and the semilocal search for the defect's structures."]}}